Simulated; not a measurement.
{"step": "TiBr4* + H* → TiBr3* + HBr*", "covered_by": "H*, 12 in the cell, or 8.8 a nm²", "face": "γ-TiAl(110)", "about": "Part of a network of reactions for the thermal atomic layer deposition of TiAl on itself. The slab was cut from the crystal at rev-vdW-DF2's lattice (a = 2.808, c = 4.064 Å), and is 8.4 Å thick, with its lowest 57% of atoms held and Al outermost. Its indices are those of the usual four-atom cell, whose a is √2 times that one. In rev-vdW-DF2 it had the lowest surface energy, by only 1 to 3%, of 8 endings of 5 low-index faces that aren't polar, each in its smallest cell, at chemical potentials midway between those of the film's equilibria with its two neighbouring solids. In rev-vdW-DF2's tests of this slab with Cl, CO and an adatom, a finer k-mesh than the energies' moved an energy of adsorption by up to 0.02 eV (1.3%), a wider cell (where the site was the same) by 0.02 eV (1.4%), and more held layers by 0.09 eV (6.0%), where the percentages are of those energies' mean size. The film is taken to be this form of the crystal, though it may grow in another, or be amorphous. The clean slab has no moment in rev-vdW-DF2, but r²SCAN+rVV10 has a magnetic state that is 5 meV an atom lower, which isn't used.", "method": "Plane-wave PAW DFT in our DFT code. rev-vdW-DF2 made the structures and vibrations, from starts that learned potentials proposed, and r²SCAN+rVV10, optB88-vdW and RPBE are single points on those structures. optB88-vdW is close kin to rev-vdW-DF2, so their agreement shows little. RPBE has no dispersion, so it binds large fragments too weakly, to the slab and to each other. A star marks what is adsorbed. Energies are electronic, with no zero-point energy unless they say so. PET-MAD ran with D3 dispersion. The slab is Al48Ti36, with its lowest 48 atoms held, in a cell of 1.37 nm² by 25 Å, with a dipole correction. Its k-mesh is 2×2 shifted for structures and 3×3 for energies, which are extrapolated from a Gaussian smearing of 0.2 eV. Each energy had a search for lower electronic states. rev-vdW-DF2's also tested for a magnet, and the other methods have spin only where it found one. In a bond or a structure the slab's atoms are marked (s) and the layer's (l), and z is from the slab's highest atom under the layer alone. Atoms count as bonded within 1.22 times the sum of their covalent radii plus 0.1 Å, and hollows of different stacking aren't told apart. Wavenumbers are with the slab held still, so by the reduced mass the stretch of a bond to one of its atoms is too low, by up to about half where that atom is much the lighter. The layer is held still too, so the stretch of a heavy atom's bond to one of its light atoms can be several times too low. The layer's copies are spectators, and whatever the equation names is added to them. Every structure has that same count, which stay whole on the slab but are arranged anew, and its energy is taken against the layer alone, as its own search arranged it, which needn't be the lowest way. What is added can squeeze the spectators into the rest of a small cell, which can cost more than on a wide face at this coverage. Only a metal atom that is added, bare or in a complex, may bond to spectators, and not if one of its ligands is their like. Any other bond to one counts as another species, and so as another step. Whether such a layer would form, or last at a process's temperature, isn't tested here. Each reactant and product is at its lowest found, in a cell of its own with the whole layer. But TiBr4* was sought by landing the free molecule, so a lower form may lie behind a barrier. A path may pass through such a form, and the values still count from the given one.", "the_layer_alone_in_rev-vdW-DF2": {"copies_by_their_bonds": {"H to 1 Al and 2 Ti": 12}}, "search": "The learned potential PET-MAD began 36 scans and 80 guesses with the bonds half made, tried tops in 32 further arrangements of the spectators, and refined the lowest. DFT tried 2 of its lowest paths, and a lower one may exist. Moves between sites, of the spectators too, are taken to be faster than the step.", "known_errors": ["Against 15 barriers of small molecules on Ru, Rh, Ir and NiAl, derived from measurements (three are those of functionals that match molecular beams, one of them RPBE), the mean absolute error was 0.41 eV (46% of the mean size) in rev-vdW-DF2, 0.50 (55%) in r²SCAN+rVV10, 0.35 (39%) in optB88-vdW and 0.16 (18%) in RPBE. On average rev-vdW-DF2 put the 7 from the gas 0.56 eV (77%) too low, the 5 splittings on the surface 0.29 eV (31%) too low and the 3 recombinations 0.28 eV (22%) too high. In rev-vdW-DF2, 29 differences between them of over 0.2 eV (0.87 on average) were 58% off, and 86% had the right sign. So rev-vdW-DF2 missed our pass mark (0.2 eV and 25%, with differences under 50% off and 85% right in sign). RPBE met it. Trends between faces are barely tested. No measured case had a halogen, a precursor or a large ligand, or was on Mo or a silicide.", "In all 26 whole reactions that were checked against tabulated enthalpies (of metal halides, carbonyls and RuO₄), all four methods put the way from the gaseous precursor to the film too far uphill, by a mean 1.6 to 1.9 eV a molecule (47% to 57% of the mean size). Their spread doesn't show this error, and how it's shared among the steps is unknown.", "That check is of clean faces. Among spectators only two values were checked, water's binding among O on Ru and CO's barrier to burning among O on Rh (with 0.44 of a layer, against the measured 0.5), and the mean absolute error was 0.18 eV (20% of the mean size) in rev-vdW-DF2, 0.33 (37%) in r²SCAN+rVV10, 0.18 (21%) in optB88-vdW and 0.27 (30%) in RPBE. These are too few for a pass.", "A lower arrangement may exist. A fragment that is no step's reactant has seldom had such a start.", "Of 161 random states and tops on covered faces, a search twice as long from another seed found one lower by over 0.1 eV for 29 (18%), by 1.12 eV at most, and only a higher one for 25. It found one for 1 of the 2 that had none.", "In 14 random cases with no spin in the narrower cells, VASP's r²SCAN+rVV10 gave the saddles' heights over their two ends within 0.008 eV of this program's on average (1.0% of their mean size), and 0.04 eV at worst."], "outcome": "On the lowest proposed path DFT couldn't converge this step's saddle, so the barrier is only an estimate, which may be too high or too low. The top is no stationary point: DFT relaxed it with its reacting coordinates held where PET-MAD's path was highest, and with springs on any other bond within the adsorbate that was about to part. ", "in_rev-vdW-DF2": {"apart": {"TiBr4*": "Ti to 4 Al and 1 Ti; Br to 1 Al (×4)", "H*": "H to 1 Al and 2 Ti"}, "at_the_top": {"bonds_to_the_slab_Å": {"Ti1–Ti(s)": [2.71], "Ti1–Al(s)": [2.77, 2.83, 2.89, 2.97], "Br2–Al(s)": [2.54], "Br3–Al(s)": [2.57], "Br4–Al(s)": [2.56], "Br5–Al(s)": [2.83]}, "own_bonds_Å": {"Ti1–Br2": 2.55, "Ti1–Br3": 2.57, "Ti1–Br4": 2.62, "Br5–H6": 1.53}, "bader_charge_e": -1.17, "bader_charges_e": {"Ti1": 1.1, "Br2": -0.69, "Br3": -0.7, "Br4": -0.69, "Br5": -0.28, "H6": 0.08}, "work_function_eV": {"the_layer_alone": 3.82, "with_it": 4.69}, "moment_of_the_cell_μB": 0.58, "wavenumbers_cm-1": "49i 30 37 40 49 68 70 86 102 109 116 130 194 224 265 301 386 1458", "to_the_nearest_spectators_Å": ["H6–H(l) 2.75", "Br5–H(l) 3.24", "Br3–H(l) 3.39"]}}, "notes": ["The clean face's top is no saddle."], "doubts": ["Some of these results are doubtful; see the notes after them."], "notes_on_the_results": {"doubts": ["TiBr4* has a moment, but r²SCAN+rVV10 would make the whole slab a magnet. So that method ran without spin, and its energy includes rev-vdW-DF2's change with spin, of -0.04 eV.", "The top has a moment, but r²SCAN+rVV10 would make the whole slab a magnet. So that method ran without spin, and its energy includes rev-vdW-DF2's change with spin, of -0.04 eV."]}, "run_times": ["a search for a fragment's layers with the learned potential PET-MAD (116 atoms): 2,488 s on 16 vCPUs (AMD EPYC).", "anneals by molecular dynamics, and relaxations with a learned potential, and not DFT (96 atoms): 141 s on one shared H100.", "relaxations with a learned potential, and not DFT (96 atoms): 1 s on one shared H100.", "rev-vdW-DF2 relaxation of a slab in our DFT code, 5 runs (96 atoms): 57 to 94 s each on 16 vCPUs (AMD EPYC, Intel Xeon).", "rev-vdW-DF2 single point on a slab in our DFT code, with a search for lower electronic states, 4 runs (96 to 102 atoms): 23 to 331 s each on 16 vCPUs (AMD EPYC).", "a search for a fragment's poses with the learned potential PET-MAD (89 atoms): 1,091 s on 16 vCPUs (AMD EPYC).", "a search for a step's saddles with the learned potential PET-MAD, 2 runs (90 to 102 atoms): 4,058 to 4,081 s each on 16 vCPUs (AMD EPYC, Intel Xeon).", "a search for a fragment's poses among spectators with the learned potential PET-MAD (101 atoms): 753 s on 16 vCPUs (Intel Xeon).", "rev-vdW-DF2 search for a saddle and its ends in our DFT code, with the learned potential PET-MAD choosing the steps (102 atoms): 2,935 s on 16 vCPUs (Intel Xeon).", "r²SCAN+rVV10 single point on a slab in our DFT code, with a search for lower electronic states, 2 runs (96 to 102 atoms): 142 to 251 s each on 16 vCPUs (AMD EPYC, Intel Xeon).", "optB88-vdW single point on a slab in our DFT code, with a search for lower electronic states (96 atoms): 64 s on 16 vCPUs (Intel Xeon).", "RPBE single point on a slab in our DFT code, with a search for lower electronic states (96 atoms): 41 s on 16 vCPUs (AMD EPYC).", "rev-vdW-DF2 single point on a slab in our DFT code, with a search for lower electronic states (102 atoms): 234 s on 32 vCPUs (Intel Xeon).", "optB88-vdW single point on a slab in our DFT code, with a search for lower electronic states (102 atoms): 228 s on 32 vCPUs (Intel Xeon).", "RPBE single point on a slab in our DFT code, with a search for lower electronic states (102 atoms): 218 s on 32 vCPUs (AMD EPYC).", "rev-vdW-DF2 force constants of an adsorbate by finite differences in our DFT code (102 atoms): 2,546 s on 16 vCPUs (Intel Xeon)."]}